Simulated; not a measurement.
{"formula": "InGaN2", "space_group": "Pmc2_1", "property": "point defect", "of": {"defect": "Ga on In's site"}, "method": {"name": "r²SCAN supercell at one k-point, searched from several starting structures in PBEsol, corrected for its size, and set against HSE06's band edges", "program": "VASP 6.6.1, with our DFT code for the band edges and the permittivity, and pydefect 0.10.1 for the correction", "known_error": "This sort of defect wasn't checked systematically, but donors' levels deeper than 0.1 eV were 0.4 eV from measured ones on average, and anion vacancies' 0.6 eV; formation energies were 0.5 eV off for Schottky and Frenkel pairs, nearly all in halides, and a like calculation of neutral oxygen vacancies was 0.8 eV off."}, "notes": ["Charges from +2 to −2 were calculated, in a supercell of 64 atoms whose images lie 10.4 Å apart. There, at one mean-value k-point, away from Γ, VASP relaxed 14 defect structures with PBEsol, and then, with r²SCAN, the best at each charge that the defect held. A relaxation stops, often at its first step in the second functional, once it is predicted to gain under 4 meV more in the first or 8 meV in the second, and that gain is counted. One that runs out of steps may have up to 50 meV left. The size correction (after Kumagai and Oba) uses a static permittivity of 11.2 to 12.4 by axis.", "An electron that might trap itself beside it wasn't sought. Only the nearest neighbours are listed, so longer bonds may be left out."], "caution": "Some of these results are doubtful; see the notes after them.", "structure": {"cell": {"a": 3.344, "b": 5.855, "c": 5.452}, "sites": [["In", "2a", 0, 0.1736, 0], ["Ga", "2b", 0.5, 0.3394, 0.499], ["N", "2a", 0, 0.1838, 0.6014], ["N", "2b", 0.5, 0.3573, 0.1423]], "relaxed_in": "r²SCAN", "starting_structure": "an ordered model of a disordered alloy, made by putting other elements into a structure from the Materials Project or the Crystallography Open Database and relaxing it with the learned potential PET-OMat"}, "values": {"host_band_gap_eV": 1.59, "stable_charges": [0], "transition_levels": [], "formation_energy_with_fermi_level_at_valence_band_top_eV": {"0": 0.12}, "formation_energy_with_fermi_level_in_mid_gap_eV": 0.12, "growth_for_these_energies": {"chemical_potentials_from_elements_at_0_K_eV": {"Ga": -1.11, "In": 0.0}, "in_equilibrium_with": ["the phases into which the crystal would decompose, in its place", "elemental In", "solid GaN from the Materials Project"]}}, "ground_state": {"method": "r²SCAN", "program": "our DFT code", "energy_above_hull_meV_per_atom": 33, "magnetic_order": "none"}, "notes_on_the_results": {"notes": ["Aligned by the mean electrostatic potential, HSE06's valence-band top lies 0.52 eV below r²SCAN's, and its conduction-band bottom 0.21 eV above r²SCAN's, whose gap is 0.86 eV with the supercell's settings. Unless it is said below, a deep level stays put while those edges move, so its depth changes by that edge's shift.", "The defect is neutral at every Fermi level, with no level in the gap.", "At a charge of 0, it has 4 N at 1.96 to 2.00 Å, where In had 4 N at 2.13 to 2.17 Å.", "By these energies the crystal can't form from N₂ at 1000 K and 1 bar (−1.03 eV for N), so, of the growths that its competing phases allow, the one that needs the least of that gas is taken, whether or not it is the best. These energies put the crystal 33 meV per atom above its competing phases of other formulas, so it is taken as level with them, which narrows the chemical potentials' range or fixes them.", "With the Fermi level at the valence-band top, the formation energy is 2.04 eV at a charge of +2. By these runs that charge is never stable, and in a larger cell the defect may not keep it.", "The remaining notes are on the crystal's structure and ground state.", "At its size, the gap in r²SCAN is typically 20 to 40% too narrow, by our tests, and can be under half the real one."]}, "run_times": {"this_property": ["Our DFT code, r²SCAN single point (8 atoms, 90 k-points): 5 s on 4 vCPUs (AMD EPYC).", "Our DFT code, HSE06 single point (8 atoms, 160 k-points): 19 s on 16 vCPUs (AMD EPYC).", "Our DFT code, r²SCAN single point with band energies (8 atoms, 250 k-points, bands at 4 k-points): 8 s on 4 vCPUs (AMD EPYC).", "Our DFT code, r²SCAN DFPT Γ-point phonons, permittivity and Born charges with their ground state (8 atoms, 224 k-points, further k-points of its own for the field's response): 33 s on 16 vCPUs (AMD EPYC).", "pydefect, finite-size charge corrections, 14 runs: 2 to 4 s each on 4 vCPUs, summing to 42 s.", "Its runs, timed or not, include those on the perfect crystal, and any on an element, but not those behind its hull of competing phases."]}}